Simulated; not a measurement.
{"formula": "TaN", "space_group": "Fm-3m", "property": "band gap", "method": {"name": "HSE06, without phonons or spin–orbit coupling, but for the values that name the coupling", "program": "dft", "known_error": "In our tests HSE06 closed several narrow gaps, of up to 0.3 eV, and an optical one of 0.75 eV. A zero can also be false where the real crystal has a lower symmetry."}, "notes": ["The calculation keeps the crystal's symmetry, so it could miss a gap that needs orbitals or charges to order, or atoms to pair."], "structure": {"cell": {"a": 4.396}, "sites": [["Ta", "4a", 0, 0, 0], ["N", "4b", 0.5, 0.5, 0.5]], "relaxed_in": "r²SCAN", "starting_structure": "a calculated one from the Materials Project"}, "values": {"band_gap_eV": 0.0, "band_gap_with_spin_orbit_eV": 0.0}, "measured": ["Measured: band gap 0 eV (NaCl type, a metal, no gap)."], "ground_state": {"method": "r²SCAN", "program": "dft", "energy_above_hull_meV_per_atom": 397, "band_gap_eV": 0.0, "band_gap_with_spin_orbit_eV": 0.0, "magnetic_order": "none"}, "notes_on_the_results": {"notes": ["When HSE06 is made self-consistent with spin–orbit coupling, there is still no gap.", "The remaining notes are on the crystal's structure and ground state.", "The crystal lies 397 meV per atom above another structure of this formula, a measured one (COD 2106407) in space group P-62m."]}, "run_times": {"this_property": ["HSE06 single point with band energies (2 atoms, 9×9×9 k-mesh, bands at 3 k-points): 11 s on 16 vCPUs (AMD EPYC).", "HSE06 single point (2 atoms, 9×9×9 k-mesh): 6 s on 16 vCPUs (AMD EPYC).", "r²SCAN+SOC single point with band energies (2 atoms, 11×11×11 k-mesh, with a search for the band edges): 7 s on 4 vCPUs (AMD EPYC).", "HSE06+SOC single point with band energies (2 atoms, 9×9×9 k-mesh, bands at 1 k-point): 28 s on 16 vCPUs (AMD EPYC).", "Together these used 12 vCPU-minutes."]}}